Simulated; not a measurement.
{"formula": "Ba2Al2S5", "space_group": "C2/c", "property": "band gap under pressure", "method": {"name": "r²SCAN+rVV10, from cells of slightly less and more volume with the shape and atoms relaxed, at 0 K", "program": "dft", "known_error": "In our tests of r²SCAN on nine mostly stiff crystals without moments, the gap's dE/d ln V was on average 1.0 eV from the measured one and its dE/dP 7 meV per GPa, though a soft crystal's error per GPa can be many times that."}, "notes": ["The remaining notes are on the crystal's structure and ground state.", "The gap in r²SCAN+rVV10 is typically 20 to 30% too narrow, by our tests."], "values": {"gap_slope_with_pressure_meV_per_GPa": -40.7, "gap_slope_with_log_volume_eV": 1.59, "least_direct_gap_slope_with_log_volume_eV": 1.44, "hydrostatic_bulk_modulus_GPa": 39.0}, "structure": {"cell": {"a": 15.099, "b": 14.774, "c": 8.605, "beta": 106.38}, "sites": [["Ba", "8f", 0.1429, 0.0748, 0.1146], ["Ba", "8f", 0.1512, 0.3659, 0.3857], ["Al", "8f", 0.0725, 0.1988, 0.6222], ["Al", "8f", 0.1069, 0.3775, 0.9125], ["S", "4e", 0, 0.5307, 0.25], ["S", "4e", 0, 0.8989, 0.25], ["S", "8f", 0.0408, 0.2803, 0.0496], ["S", "8f", 0.1315, 0.1233, 0.4579], ["S", "8f", 0.1811, 0.2916, 0.768], ["S", "8f", 0.2135, 0.4559, 0.0902]], "relaxed_in": "r²SCAN+rVV10", "starting_structure": "a guess, made by putting other elements into another crystal's structure, and relaxing or resizing it with learned potentials"}, "ground_state": {"method": "r²SCAN+rVV10", "program": "dft", "energy_above_hull_meV_per_atom": 0, "band_gap_eV": 3.63, "magnetic_order": "none"}, "notes_on_the_results": {"notes": ["With 2% less and more volume (steps of 0.02 in ln V), and the shape and atoms relaxed, the pressure changes by +0.82 and −0.74 GPa, which is a bulk modulus of 39.0 GPa. Each 1% of volume changes a by 0.43%, b by 0.34% and c by 0.20%, and the angles too.", "The r²SCAN+rVV10 gap changes by −33 meV when squeezed and by +31 meV when stretched, so dE/d ln V is 1.59 eV and dE/dP is −40.7 meV per GPa.", "The least direct gap changes by −33 meV when squeezed and by +25 meV when stretched, so its dE/d ln V is 1.44 eV and its dE/dP is −37.0 meV per GPa."]}, "run_times": {"this_property": ["r²SCAN+rVV10 relaxation in a fixed cell, 9 runs (36 atoms, 48 k-points): from 33 s (3 steps) to 66 s (5 steps) on 16 vCPUs (AMD EPYC), summing to 6.8 min.", "r²SCAN+rVV10 single point with band energies, 3 runs (36 atoms, 12 k-points, bands at 37 k-points): 24 to 32 s each on 16 vCPUs (AMD EPYC), summing to 80 s.", "Together these used 2.2 vCPU-hours."]}}